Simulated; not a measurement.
{"formula": "Sr2PuRuO6", "space_group": "P2_1/c", "property": "magnetic ordering temperature, exchange couplings and magnons", "method": {"name": "r²SCAN linear response, with a classical Monte Carlo", "program": "The DFT code and UppASD 6.0.2", "known_error": "On insulators it came within a fifth of the measured ordering temperature for 10 of 16 in our first test, but within a quarter for only 3 of 11 in a second, where it gave 0.5 to 5 times the measured one."}, "notes": ["The spins are turned slightly, with all the electrons free to relax, and the energy is mapped on E = −Σ J e·e over pairs of unit vectors, so a positive J favours parallel spins.", "The response is on a k-mesh of 96 points, with 212 empty bands and a smearing of 0.05 eV.", "The response leaves out the U with which the crystal was relaxed.", "The Curie–Weiss temperature is much rougher than an ordering temperature, and can have the wrong sign where couplings compete.", "An element's sites are numbered as they come in the structure.", "The remaining notes are on the crystal's structure and ground state.", "The magnetic orders were compared without spin–orbit coupling, which is strong on Ru, and can change which is lowest.", "r²SCAN+U can choose the wrong magnetic order, or give one to a crystal that really has none."], "caution": "The crystal's structure or ground state is in some doubt; see the notes after the results.", "values": {"curie_temperature_K": null}, "structure": {"cell": {"a": 5.785, "b": 5.826, "c": 10.056, "beta": 124.82}, "sites": [["Sr", "4e", 0.2584, 0.0366, 0.75], ["Pu", "2a", 0, 0, 0], ["Ru", "2d", 0.5, 0, 0.5], ["O", "4e", 0.1859, 0.0184, 0.2608], ["O", "4e", 0.2626, 0.7037, 0.0398], ["O", "4e", 0.3466, 0.2293, 0.0414]], "relaxed_in": "r²SCAN+U (U = 1 eV on Pu)", "starting_structure": "a calculated one from the Alexandria database"}, "ground_state": {"method": "r²SCAN+U", "program": "dft", "energy_above_hull_meV_per_atom": 38, "magnetic_order": "ferrimagnetic"}, "notes_on_the_results": {"notes": ["Because of the f moments of Pu, none of the figures below is given as a value.", "In this calculation it is an insulator, with a gap of 0.19 eV. That is judged on a k-mesh, between whose points so narrow a gap may close. Its spins are Pu 3.87 and Ru 1.86 μB, with what they induce around them. The moment on O3 (0.12 μB) counts as induced, and not as a spin. Spin–orbit coupling is left out, and the functional describes the f moments of Pu badly, so what follows may be far from the truth.", "The chief couplings in meV, each with the first atom's number of such neighbours and how their spins lie: Pu–Ru −26.9 (2 at 4.10 Å, opposed), −13.5 (2 at 4.10 Å, opposed), −10.1 (2 at 4.13 Å, opposed); Ru–Ru −1.9 (2 at 5.78 Å, parallel), +2.4 (4 at 5.82 Å, parallel), −2.1 (2 at 5.82 Å, parallel), +1.4 (4 at 5.82 Å, parallel).", "All of one atom's couplings add up to: Pu +106, Ru +109 meV. In such a sum each counts as positive where it favours this order. The model fades them out between 7 and 14 Å, and each sum is of the faded ones, though the chief couplings are given whole. In the model, parallel spins lie 100 meV per spin above this order, with the structure held.", "In the model this order is stable against every small turn, so no spiral, canting or other order lies lower.", "In a classical Monte Carlo (UppASD) it orders at 301 K, against 416 K in mean field. The Curie–Weiss temperature is −280 K for these classical spins. In a ferrimagnet the Curie–Weiss temperature describes only the susceptibility far above the transition, and says little about the transition itself.", "Magnons, by UppASD's linear spin-wave theory without anisotropy: their band is 130 meV wide, and the stiffness D of ħω = Dq² is 660 meV Å², the geometric mean of three principal values that run from 550 to 730. That is an exchange stiffness A of 3.8 pJ/m.", "With the same couplings, quantum spins that all had one S would have mean-field and Curie–Weiss temperatures (S + 1)/S times as large as these classical ones. But the model's moments differ in size, and if the real spins do too, no such factor holds.", "The remaining notes are on the crystal's structure and ground state.", "The ground state's moments on plutonium are the spins alone, without the orbital moments that spin–orbit coupling brings. The real moments on plutonium, and their order, may be quite different, or they may vanish.", "The crystal has moments on Ru, which has no U, and in our tests on such compounds so narrow a gap in r²SCAN+U was typically a seventh of HSE06's."]}, "run_times": {"this_property": ["r²SCAN single point (20 atoms, 60 k-points, spin-polarised, light settings): 15 s on 16 vCPUs (Intel Xeon).", "r²SCAN single point with exchange couplings (20 atoms, 96 k-points, spin-polarised): 11 min on 16 vCPUs (Intel Xeon).", "UppASD, classical Heisenberg Monte Carlo temperature scan with the model's ground state and spin waves (4 spins and 340 couplings per cell, supercells of some thousands of spins): 18 s on 16 vCPUs (AMD EPYC).", "Together these used 3.1 vCPU-hours."]}}